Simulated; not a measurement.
{"formula": "LaAu2GaSn", "space_group": "P4/nmm", "property": "relaxed structure and formation energy", "method": {"name": "r²SCAN", "program": "our DFT code", "known_error": "On alloys and other crystals with few anions or none in our tests, it missed measured formation enthalpies by 0.05 eV per atom and volumes by 1.5% on average. Its competing phases and elements may have used any of our builds. Put on one zero, their energies agreed within 0.13 meV per atom in nine of ten, but about one magnetic run in fifty ended in another state."}, "notes": ["A learned potential took the relaxation's first steps, and DFT finished it. No distortion of lower symmetry was looked for, except any that an order of spins or orbitals brings, so the crystal may be unstable against one.", "The values with spin–orbit coupling rest on a further run, with no atom moved. All the others leave it out. In our tests on six compounds, our DFT code and VASP differed by 0.01 eV per atom on average in the coupling's effect on the formation energy.", "The hull is built from a list of measured and predicted phases of these elements, in the same method. Most of those were relaxed by a learned potential and then loosely by DFT, which in a few left the potential's cell as it was.", "In our tests the cohesive energies of 22 transition metals missed by 0.4 eV per atom on average, and a compound carries its elements' errors in proportion.", "The states at the Fermi level are averaged over about 0.1 eV.", "A label such as Au1 counts that element's sites, in the structure's order.", "The formation energy is relative to double hcp La, fcc Au, α-Ga and grey Sn.", "Our list of phases has no other structure of this formula, so none was compared.", "r²SCAN puts grey tin, the reference for Sn, about 0.1 eV per atom too far below white tin, the metal (against the real difference in Mehl et al., arXiv:2010.07168). So a metal's formation energy can be about 0.1 eV too high for each Sn atom, as our fit to measured intermetallics also finds, with a wide scatter. That changes its energy above the hull only where elemental Sn is a competing phase."], "values": {"formation_energy_eV_per_atom": -0.725, "energy_above_hull_meV_per_atom": 0, "cohesive_energy_eV_per_atom": 4.1, "band_gap_eV": 0.0, "states_at_fermi_level_per_eV_per_atom": 0.35, "unenhanced_sommerfeld_coefficient_mJ_per_K2_per_mol_of_atoms": 0.82, "density_g_per_cm3": 10.63, "volume_Å3_per_atom": 22.53, "magnetic_order": "none", "formation_energy_with_spin_orbit_eV_per_atom": -0.745, "band_gap_with_spin_orbit_eV": 0.0, "states_at_fermi_level_with_spin_orbit_per_eV_per_atom": 0.35, "dimensions_of_bonding": 3, "is_polar": false, "nearest_neighbours_Å": {"Au–Ga": 2.58, "Au–Sn": 2.66, "La–Ga": 3.46}, "neighbours": {"La": "4 Ga at 3.46 Å, 4 Sn at 3.47 Å and 8 Au (4 at 3.52 and 4 at 3.60 Å)", "Au1": "4 Sn at 2.75 Å, 4 Au at 3.24 Å and 4 La at 3.60 Å", "Au2": "4 Ga at 2.58 Å, 1 Sn at 2.66 Å and 4 La at 3.52 Å", "Ga": "4 Au at 2.58 Å, 4 Ga at 3.24 Å and 4 La at 3.46 Å", "Sn": "5 Au (1 at 2.66 and 4 at 2.75 Å) and 4 La at 3.47 Å"}, "lowest_mixture_of_other_formulas": [{"formula": "LaAu2Ga2", "space_group": "P4/nmm", "share_of_atoms": 0.5, "formation_energy_eV_per_atom": -0.76, "structure_is_from": "Alexandria"}, {"formula": "LaAu2Sn2", "space_group": "P2_1/m", "share_of_atoms": 0.5, "formation_energy_eV_per_atom": -0.669, "structure_is_from": "our own calculations"}], "energy_above_that_mixture_meV_per_atom": -10}, "structure": {"origin_choice": 2, "cell": {"a": 4.577, "c": 10.758}, "sites": [["La", "2c", 0.25, 0.25, 0.2587], ["Au", "2a", 0.75, 0.25, 0], ["Au", "2c", 0.25, 0.25, 0.6117], ["Ga", "2b", 0.75, 0.25, 0.5], ["Sn", "2c", 0.25, 0.25, 0.8588]], "relaxed_in": "r²SCAN", "before_relaxation": {"source": "a calculated one from the Open Quantum Materials Database", "space_group": "P4/nmm", "origin_choice": 2, "cell": {"a": 4.601, "c": 10.9}, "sites": [["La", "2c", 0.25, 0.25, 0.2578], ["Au", "2a", 0.75, 0.25, 0], ["Au", "2c", 0.25, 0.25, 0.6132], ["Ga", "2b", 0.75, 0.25, 0.5], ["Sn", "2c", 0.25, 0.25, 0.8582]]}}, "notes_on_the_results": {"notes": ["The relaxed crystal is itself among the listed phases, one from OQMD.", "No lower state came from starting with parallel or opposed spins."]}, "run_times": {"relaxation_and_ground_state": ["The learned potential PET-MAD, first guess at the structure, which DFT may not use (10 atoms): 13 s on 4 vCPUs (AMD EPYC).", "Our DFT code, r²SCAN single point, 9 runs: from 10 s (10 atoms, 144 k-points, light settings) to 43 s (20 atoms, 72 k-points, spin-polarised, light settings) on 4 vCPUs (AMD EPYC), summing to 3.4 min.", "Our DFT code, r²SCAN single point, 2 runs (20 atoms, 72 k-points, spin-polarised, light settings): 17 to 19 s each on 16 vCPUs (AMD EPYC).", "Our DFT code, r²SCAN relaxation (10 atoms, 192 k-points, 5 steps): 11 s on 16 vCPUs (AMD EPYC).", "Our DFT code, r²SCAN single point with band energies (10 atoms, 196 k-points, bands at 121 k-points): 12 s on 16 vCPUs (AMD EPYC).", "Our DFT code, r²SCAN single point with density of states (10 atoms, 147 k-points, 1,176-point k-mesh for the density of states): 6 s on 16 vCPUs (AMD EPYC).", "Our DFT code, r²SCAN+SOC single point with density of states (10 atoms, 147 k-points, 1,176-point k-mesh for the density of states): 31 s on 16 vCPUs (AMD EPYC).", "Together these used 40 vCPU-minutes."]}}